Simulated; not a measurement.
{"formula": "SrTiTeO6", "space_group": "P312", "property": "elastic stiffness", "method": {"name": "r²SCAN, from the stresses under strains of about 1% with the atoms relaxed, at 0 K", "program": "dft", "known_error": "In our tests of r²SCAN on semiconductors and insulators without moments, the bulk modulus was typically 6% from the measured one (167 crystals), and the shear modulus 4%, mostly too high (57)."}, "notes": ["The constants are the independent ones, in Voigt's notation, with x along a and y in the plane of a and b.", "The first three moduli are a polycrystal's, as Hill's means of Reuss's and Voigt's bounds, and they give the sound speeds and the Debye temperature. The hydrostatic bulk modulus is a single crystal's, in the limit of zero pressure. The minimum conductivity is Cahill's estimate of what vibrations alone would carry in the same solid fully disordered, at high temperature, and isn't the crystal's.", "An elastically stable crystal can still have unstable vibrations.", "The values leave out spin–orbit coupling.", "The remaining notes are on the crystal's structure and ground state.", "In a wide-gap oxide of Ti, V, Nb, Ta, Mo or W, the gap in r²SCAN is typically 0 to 15% below the measured edge of absorption, by our tests."], "values": {"bulk_modulus_GPa": 103, "shear_modulus_GPa": 47.3, "young_modulus_GPa": 123, "poisson_ratio": 0.3, "elastically_stable": true, "elastic_constants_GPa": {"C11": 231, "C12": 114, "C13": 54.8, "C33": 111, "C44": 41.5, "C15": -18.4}, "density_g_per_cm3": 4.76, "hydrostatic_bulk_modulus_GPa": 92.8, "bulk_modulus_bounds_GPa": [92.8, 113], "shear_modulus_bounds_GPa": [42.9, 51.7], "universal_anisotropy_index": 1.3, "bulk_over_shear_modulus": 2.18, "young_moduli_along_x_y_z_GPa": [150, 150, 93.6], "linear_compressibilities_along_x_y_z_per_TPa": [1.74, 1.74, 7.29], "longitudinal_sound_speed_km_per_s": 5.91, "transverse_sound_speed_km_per_s": 3.15, "mean_sound_speed_km_per_s": 3.52, "debye_temperature_K": 436, "minimum_lattice_thermal_conductivity_W_per_m_K": 1.2}, "structure": {"cell": {"a": 5.198, "c": 5.355}, "sites": [["Sr", "1a", 0, 0, 0], ["Ti", "1d", "1/3", "2/3", 0.5], ["Te", "1f", "2/3", "1/3", 0.5], ["O", "6l", 0.3852, 0.006, 0.7019]], "relaxed_in": "r²SCAN", "starting_structure": "a calculated one, made by putting other elements into a structure from the Materials Project or the Crystallography Open Database and relaxing it with the learned potential PET-OMat"}, "ground_state": {"method": "r²SCAN", "program": "dft", "energy_above_hull_meV_per_atom": 0, "magnetic_order": "none"}, "run_times": {"this_property": ["r²SCAN relaxation in a fixed cell for the elastic constants, 4 runs (9 atoms, 150 k-points): from 11 s to 18 s (both of those: 5 steps) on 16 vCPUs (AMD EPYC), summing to 56 s.", "r²SCAN relaxation in a fixed cell for the elastic constants (9 atoms, 150 k-points, 1 step): 14 s on 4 vCPUs (AMD EPYC).", "Together these used 16 vCPU-minutes."]}}